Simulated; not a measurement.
{"formula": "Y2Au2Bi", "space_group": "P4/mbm", "property": "Bader charges", "method": {"name": "r²SCAN+rVV10, with Bader's analysis of the density", "program": "our DFT code", "known_error": "In our tests on over 100 crystals, our DFT code's and VASP's mean charges of an element differed by 0.01 e in the median, and by about 0.3 e at most, in perchlorates, where our DFT code's match a calculation with all the electrons."}, "notes": ["A Bader charge is not an oxidation state: in a salt it's usually smaller, and in an alloy it also counts how the atoms share the space.", "Our own script averages the atoms' charges, and gives any maximum of the density on a bond between two like atoms of a non-metal or metalloid to those atoms.", "Electrons between the atoms, as in an electride, count as an atom's unless the density has a maximum there.", "The values leave out spin–orbit coupling."], "structure": {"cell": {"a": 7.794, "c": 3.97}, "sites": [["Y", "4g", 0.1692, 0.6692, 0], ["Au", "4h", 0.374, 0.874, 0.5], ["Bi", "2b", 0, 0, 0.5]], "relaxed_in": "r²SCAN+rVV10", "starting_structure": "a calculated one from the Alexandria database"}, "values": {"mean_charges_e": {"Y": 1.77, "Au": -1.49, "Bi": -0.56}, "mean_basin_volumes_Å3": {"Y": 15.9, "Au": 28.2, "Bi": 32.4}}, "ground_state": {"method": "r²SCAN+rVV10", "program": "our DFT code", "energy_above_hull_meV_per_atom": 117, "magnetic_order": "none"}, "run_times": {"this_property": ["Our DFT code, r²SCAN+rVV10 single point with Bader charges (10 atoms, 400 k-points): 39 s on 4 vCPUs (Intel Xeon)."]}}